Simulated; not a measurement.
{"formula": "Tl2ScPuSe4", "space_group": "P2/m", "property": "relaxed structure and formation energy", "method": {"name": "r²SCAN+rVV10", "program": "dft", "known_error": "On compounds of Pa to Cm in our tests, with or without rVV10, it missed over 50 measured formation enthalpies by 0.07 to 0.08 eV per atom and 147 volumes by 2.2% on average."}, "notes": ["A learned potential took the relaxation's first steps, and DFT finished it. No distortion of lower symmetry was looked for, except any that an order of spins or orbitals brings, so the crystal may be unstable against one.", "The values with spin–orbit coupling rest on a further run, with no atom moved and the spins started along c. All the others leave it out. With Pa to Cm we haven't tested the coupling's effect on the formation energy against measurement, and it can differ much between functionals and between programs.", "The hull is built from a list of measured and predicted phases of these elements, in the same method. Most of those were relaxed by a learned potential and then loosely by DFT, which in a few left the potential's cell as it was.", "In our tests the cohesive energies of 22 transition metals missed by 0.4 eV per atom on average, and a compound carries its elements' errors in proportion.", "In our tests the cohesive energies of Th to Cm missed by up to 1 eV per atom.", "Without spin–orbit coupling, which lowers free atoms of Tl, Pb, Bi and Po, the cohesive energy is too high.", "The density takes Pu's mass number as 244.", "A label such as Tl1 counts that element's sites, in the structure's order.", "Our list of phases has no other structure of this formula, so none was compared.", "A partly filled 5f shell has several states in r²SCAN, and a calculation can end in one that is up to 0.1 eV per atom above the lowest, with another gap and another ranking of the magnetic orders.", "The moments on plutonium are the spins alone, without the orbital moment, which opposes the spin and is usually as large or larger. The real moments on plutonium, and their order, may be quite different, or they may vanish. With five 5f electrons plutonium's real moment is about 1 μB at most, and with six it is zero, so a larger spin here doesn't mean a larger real moment.", "Plutonium has no stable isotope, so this crystal is radioactive.", "With spin–orbit coupling a gap in r²SCAN+rVV10 is usually too narrow, so it needn't be nearer the real one than the gap without.", "r²SCAN+rVV10 can choose the wrong magnetic order, or give one to a crystal that really has none."], "structure": {"cell": {"a": 7.142, "b": 4.074, "c": 7.969, "beta": 106.84}, "sites": [["Tl", "1a", 0, 0, 0], ["Tl", "1e", 0.5, 0.5, 0], ["Sc", "1f", 0, 0.5, 0.5], ["Pu", "1g", 0.5, 0, 0.5], ["Se", "2m", 0.2172, 0, 0.6984], ["Se", "2n", 0.2479, 0.5, 0.2946]], "relaxed_in": "r²SCAN+rVV10", "before_relaxation": {"source": "a calculated one from the Alexandria database", "space_group": "P2/m", "cell": {"a": 7.13, "b": 4.112, "c": 8.066, "beta": 106.95}, "sites": [["Tl", "1a", 0, 0, 0], ["Tl", "1e", 0.5, 0.5, 0], ["Sc", "1f", 0, 0.5, 0.5], ["Pu", "1g", 0.5, 0, 0.5], ["Se", "2m", 0.2187, 0, 0.6969], ["Se", "2n", 0.253, 0.5, 0.2986]]}}, "values": {"formation_energy_eV_per_atom": -1.412, "energy_above_hull_meV_per_atom": 13, "cohesive_energy_eV_per_atom": 4.34, "band_gap_eV": 0.8, "gap_is_direct": false, "least_direct_gap_eV": 0.81, "density_g_per_cm3": 7.58, "volume_Å3_per_atom": 27.75, "magnetic_order": "antiferromagnetic", "kind_of_order_is_decided_in_this_method": true, "net_moment_μB_per_formula_unit": 0.0, "formation_energy_with_spin_orbit_eV_per_atom": -1.366, "band_gap_with_spin_orbit_eV": 0.69, "dimensions_of_bonding": 3, "is_polar": false, "nearest_neighbours_Å": {"Sc–Se": 2.74, "Pu–Se": 2.89, "Tl–Se": 3.22}, "neighbours": {"Tl1": "6 Se at 3.22 Å [TlSe₆ octahedron, angles 75 to 105°]", "Tl2": "6 Se at 3.35 Å [TlSe₆ octahedron, angles 75 to 105°]", "Sc": "6 Se (2 at 2.74 and 4 at 2.76 Å) [ScSe₆ octahedron, angles 85 to 95°]", "Pu": "6 Se (4 at 2.89 and 2 at 2.90 Å) [PuSe₆ octahedron, angles 84 to 96°]", "Se1": "2 Sc at 2.76 Å, 1 Pu at 2.90 Å and 3 Tl (1 at 3.22 and 2 at 3.35 Å)", "Se2": "1 Sc at 2.74 Å, 2 Pu at 2.89 Å and 3 Tl (2 at 3.22 and 1 at 3.35 Å)"}, "lowest_mixture_of_other_formulas": [{"formula": "TlPuSe2", "space_group": "R-3m", "share_of_atoms": 0.5, "formation_energy_eV_per_atom": -1.394, "structure_is_from": "Alexandria"}, {"formula": "TlScSe2", "space_group": "R-3m", "share_of_atoms": 0.5, "formation_energy_eV_per_atom": -1.457, "structure_is_from": "the Materials Project"}], "energy_above_that_mixture_meV_per_atom": 13}, "notes_on_the_results": {"notes": ["Through its 6 Se, Tl1 shares edges with 6 Tl, 4 Sc and 2 Pu, and corners with 6 Pu. Through its 6 Se, Tl2 shares edges with 6 Tl, 2 Sc and 4 Pu, and corners with 6 Sc. Through its 6 Se, Sc shares edges with 6 Tl, 2 Sc and 4 Pu, and corners with 6 Tl. Through its 6 Se, Pu shares edges with 6 Tl, 4 Sc and 2 Pu, and corners with 6 Tl.", "The formation energy is relative to hcp Tl, hcp Sc (ferromagnetic in r²SCAN+rVV10, unlike the real metal; the moments lower that metal by about 40 meV per Sc atom), distorted δ-Pu (not its usual form, antiferromagnetic in r²SCAN+rVV10, unlike the real metal) and trigonal Se.", "Its gap is called direct or indirect in the zone of the magnetic cell, which is twice as large as the crystal's primitive cell and folds its bands. r²SCAN puts the filled 5f levels of plutonium too high and the empty ones too low, so the real gap may be much wider than r²SCAN's.", "Spin–orbit coupling changes the gap by at most a third, and on average narrows the direct gaps by under a third of the least one, so the bands are taken not to be inverted by it."]}, "run_times": {"relaxation_and_ground_state": ["The learned potential PET-OMat, first guess at the structure, which DFT may not use (8 atoms): 13 s on 4 vCPUs (AMD EPYC).", "r²SCAN+rVV10 single point, 5 runs (8 atoms, spin-polarised): from 41 s (96 k-points, light settings) to 2.0 min (48 k-points) on 4 vCPUs, summing to 6.4 min.", "r²SCAN+rVV10 single point, 8 runs (spin-polarised): from 28 s (16 atoms, 48 k-points, light settings) to 64 s (8 atoms, 256 k-points) on 16 vCPUs, summing to 5.6 min.", "r²SCAN+rVV10 relaxation, 5 runs (spin-polarised): from 42 s (8 atoms, 168 k-points, 3 steps) to 2.8 min (16 atoms, 48 k-points, 7 steps) on 16 vCPUs, summing to 10 min.", "r²SCAN+rVV10 single point with band energies, 3 runs (16 atoms, spin-polarised): from 48 s (30 k-points, bands at 13 k-points) to 3.5 min (100 k-points, bands at 116 k-points) on 16 vCPUs (Intel Xeon), summing to 6.4 min.", "r²SCAN+rVV10+SOC single point with band energies, 2 runs (16 atoms, 30 k-points): 11 min (bands at 13 k-points) and 42 min (with a search for the band edges over many further k-points) on 16 vCPUs (Intel Xeon).", "Together these used 21 vCPU-hours."]}}